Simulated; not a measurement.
{"formula": "SrPtRuO6", "space_group": "P312", "property": "relaxed structure and formation energy", "method": {"name": "r²SCAN", "program": "our DFT code", "known_error": "On oxides and halides in our tests, it missed measured formation enthalpies by 0.07 eV per atom and volumes by 1% on average. Its competing phases and elements may have used one too. Put on one zero, their energies agreed within 0.13 meV per atom in nine of ten, but about one magnetic run in fifty ended in another state."}, "notes": ["A learned potential took the relaxation's first steps, and DFT finished it. No distortion of lower symmetry was looked for, except any that an order of spins or orbitals brings, so the crystal may be unstable against one.", "The values with spin–orbit coupling rest on a further run, with no atom moved and the spins started along c. All the others leave it out. In our tests on six compounds, our DFT code and VASP differed by 0.01 eV per atom on average in the coupling's effect on the formation energy.", "The hull is built from a list of measured and predicted phases of these elements, in the same method. Most of those were relaxed by a learned potential and then loosely by DFT, which in a few left the potential's cell as it was.", "In our tests the cohesive energies of 22 transition metals missed by 0.4 eV per atom on average, and a compound carries its elements' errors in proportion.", "The states at the Fermi level are averaged over about 0.1 eV.", "The formation energy is relative to fcc Sr (ferromagnetic in r²SCAN, unlike the real metal; the moments lower that metal by about 8 meV per Sr atom), fcc Pt, hcp Ru and O₂ molecules.", "Our list of phases has no other structure of this formula, so none was compared.", "Without a U, r²SCAN can turn an insulating oxide or halide with moments into a metal.", "The magnetic orders were compared without spin–orbit coupling, which is strong on Ru, and can change which is lowest.", "r²SCAN can give a metal moments that are too large, or that the real one lacks, and can choose the wrong order."], "caution": "Some of these results are doubtful; see the notes after them.", "values": {"formation_energy_eV_per_atom": -1.4, "energy_above_hull_meV_per_atom": 34, "cohesive_energy_eV_per_atom": 4.82, "band_gap_eV": 0.0, "states_at_fermi_level_per_eV_per_atom": 0.46, "unenhanced_sommerfeld_coefficient_mJ_per_K2_per_mol_of_atoms": 1.08, "density_g_per_cm3": 6.36, "volume_Å3_per_atom": 13.91, "magnetic_order": "ferromagnetic", "kind_of_order_is_decided_in_this_method": true, "net_moment_μB_per_formula_unit": 2.0, "formation_energy_with_spin_orbit_eV_per_atom": -1.415, "band_gap_with_spin_orbit_eV": 0.0, "states_at_fermi_level_with_spin_orbit_per_eV_per_atom": 0.47, "dimensions_of_bonding": 3, "is_polar": false, "nearest_neighbours_Å": {"Ru–O": 1.93, "Pt–O": 1.98, "Sr–O": 2.53}, "neighbours": {"Sr": "6 O at 2.53 Å [SrO₆ octahedron, angles 85 to 96°]", "Pt": "6 O at 1.98 Å [PtO₆ octahedron, angles 78 to 96°]", "Ru": "6 O at 1.93 Å [RuO₆ octahedron, angles 80 to 96°]", "O": "1 Ru at 1.93 Å, 1 Pt at 1.98 Å (Ru–O–Pt 101°) and 1 Sr at 2.53 Å"}, "shortest_distances_of_other_pairs_Å": {"Pt–Ru": 3.02}, "lowest_mixture_of_other_formulas": [{"formula": "SrRu2O6", "space_group": "P-31m", "share_of_atoms": 0.5, "formation_energy_eV_per_atom": -1.666, "structure_is_from": "the Materials Project"}, {"formula": "Sr2Pt3O9", "space_group": "I23", "share_of_atoms": 0.292, "formation_energy_eV_per_atom": -1.404, "structure_is_by_analogy": true}, {"formula": "Sr2Pt7O18", "space_group": "P-1", "share_of_atoms": 0.188, "formation_energy_eV_per_atom": -1.017, "structure_is_by_analogy": true}, {"formula": "O2", "space_group": "C2/m", "share_of_atoms": 0.021, "formation_energy_eV_per_atom": -0.028, "structure_is_from": "the Materials Project"}], "energy_above_that_mixture_meV_per_atom": 34}, "structure": {"cell": {"a": 5.238, "c": 5.268}, "sites": [["Sr", "1a", 0, 0, 0], ["Pt", "1d", "1/3", "2/3", 0.5], ["Ru", "1f", "2/3", "1/3", 0.5], ["O", "6l", 0.381, 0.0072, 0.2985]], "relaxed_in": "r²SCAN", "before_relaxation": {"source": "a calculated one from the Alexandria database", "space_group": "P312", "cell": {"a": 5.319, "c": 5.302}, "sites": [["Sr", "1a", 0, 0, 0], ["Pt", "1d", "1/3", "2/3", 0.5], ["Ru", "1f", "2/3", "1/3", 0.5], ["O", "6l", 0.3812, 0.0073, 0.2974]]}}, "notes_on_the_results": {"notes": ["Through its 6 O, Sr shares corners with 6 Pt and 6 Ru. Through its 6 O, Pt shares edges with 3 Ru, and corners with 6 Sr. Through its 6 O, Ru shares edges with 3 Pt, and corners with 6 Sr.", "The Ru ions lie on a symmetry axis and, by a rough count from the net moment, may have their d level partly filled. Uniform strains that split it led to no clearly lower state, but no run started from a Jahn–Teller distortion that alternates from ion to ion. So r²SCAN could have missed a gap that needs such a distortion, or an order of the orbitals or charges."]}, "run_times": {"relaxation_and_ground_state": ["The learned potential PET-MAD, first guess at the structure, which DFT may not use (9 atoms): 11 s on 4 vCPUs (Intel Xeon).", "Our DFT code, r²SCAN single point, 14 runs (9 atoms): from 10 s (81 k-points, spin-polarised) to 22 s (384 k-points, spin-polarised, light settings) on 4 vCPUs (AMD EPYC), summing to 3.7 min.", "Our DFT code, r²SCAN single point, 13 runs (spin-polarised): from 11 s (18 atoms, 196 k-points, light settings) to 5.8 min (36 atoms, 384 k-points) on 16 vCPUs (AMD EPYC), summing to 14 min.", "Our DFT code, r²SCAN relaxation, 5 runs (spin-polarised): from 17 s (9 atoms, 7×7×7 k-mesh, 6 steps) to 4.3 min (36 atoms, 72 k-points, 10 steps) on 16 vCPUs (AMD EPYC), summing to 7.8 min.", "Our DFT code, r²SCAN single point with band energies, 3 runs (9 atoms, 1,536 k-points, spin-polarised): from 20 s (bands at 24 k-points) to 32 s (bands at 249 k-points) on 16 vCPUs (AMD EPYC), summing to 75 s.", "Our DFT code, r²SCAN single point with density of states (9 atoms, 6×6×6 k-mesh, 12×12×12 k-mesh for the density of states, spin-polarised): 14 s on 16 vCPUs (AMD EPYC).", "Our DFT code, r²SCAN+SOC single point with density of states (9 atoms, 6×6×6 k-mesh, 12×12×12 k-mesh for the density of states): 2.0 min on 16 vCPUs (AMD EPYC).", "Together these used 7.0 vCPU-hours."]}}